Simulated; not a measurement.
{"formula": "Sr3Ta2O8", "space_group": "R-3m", "property": "electronic permittivity and Born charges", "method": {"name": "HSE06 perturbation theory, with the ions held, on the structure from r²SCAN", "program": "dft", "known_error": "In our tests of HSE06 on 19 crystals without moments, the electronic permittivity was typically 2% from the measured one, and at worst 35% too low."}, "notes": ["The indices and the reflectance, at normal incidence, hold well below the gap and above the vibrations, and the polarisability is by Clausius and Mossotti's relation. A single permittivity is a mean over directions, and the single index and the reflectance follow from the mean electronic permittivity. The principal indices are listed lowest first, and the birefringence is their spread.", "Tensors have x along a and y in the plane of a and b, and a Born tensor is that of the atom at its site's listed position, with a row for each direction of the field. An element's sites are numbered in the structure's order.", "The values leave out spin–orbit coupling.", "The remaining notes are on the crystal's structure and ground state.", "In a wide-gap oxide of Ti, V, Nb, Ta, Mo or W, the gap in r²SCAN is typically 0 to 15% below the measured edge of absorption, by our tests."], "caution": "Some of these results are doubtful; see the notes after them.", "structure": {"cell": {"a": 5.939, "c": 20.08}, "sites": [["Sr", "3a", 0, 0, 0], ["Sr", "6c", 0, 0, 0.1941], ["Ta", "6c", 0, 0, 0.4039], ["O", "6c", 0, 0, 0.3127], ["O", "18h", 0.1631, 0.8369, 0.1007]], "relaxed_in": "r²SCAN", "starting_structure": "a calculated one from the Alexandria database"}, "values": {"electronic_permittivity": 3.22, "refractive_index": 1.8, "principal_refractive_indices": [1.784, 1.784, 1.818], "birefringence": 0.034, "reflectance_below_the_gap": 0.081, "electronic_polarisability_Å3_per_formula_unit": 20.8, "electronic_permittivity_tensor": [[3.18, 0, 0], [0, 3.18, 0], [0, 0, 3.31]], "born_charges_e": [{"site": "Sr1", "mean": 2.6, "tensor": [[2.67, 0, 0], [0, 2.67, 0], [0, 0, 2.45]]}, {"site": "Sr2", "mean": 2.79, "tensor": [[2.52, 0, 0], [0, 2.52, 0], [0, 0, 3.34]]}, {"site": "Ta", "mean": 3.78, "tensor": [[3.7, 0, 0], [0, 3.7, 0], [0, 0, 3.95]]}, {"site": "O1", "mean": -1.91, "tensor": [[-1.18, 0, 0], [0, -1.18, 0], [0, 0, -3.38]]}, {"site": "O2", "mean": -1.99, "tensor": [[-2.55, 0.75, 0.49], [0.75, -1.69, -0.28], [0.51, -0.29, -1.71]]}]}, "ground_state": {"method": "r²SCAN", "program": "dft", "energy_above_hull_meV_per_atom": 95, "magnetic_order": "none"}, "notes_on_the_results": {"notes": ["The structure's stability wasn't tested in HSE06. In r²SCAN a vibration at Γ is imaginary, at 101i cm⁻¹.", "The remaining notes are on the crystal's structure and ground state.", "Another structure of this formula, one from the Materials Project in space group C2/c, lies 27 meV per atom below the crystal."]}, "run_times": {"this_property": ["HSE06 single point (13 atoms, 16 k-points): 7 s on 16 vCPUs (Intel Xeon).", "HSE06 DFPT permittivity and Born charges with their ground state (13 atoms, 16 k-points, further k-points of its own for the field's response): 50 s on 16 vCPUs (Intel Xeon).", "Together these used 15 vCPU-minutes."]}}